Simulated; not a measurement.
{"formula": "CsCl", "space_group": "Pm-3m", "property": "relaxed structure and ground state", "method": {"name": "MS2", "program": "VASP 6.6.1", "in_general": "The crystal is relaxed with density functional theory in VASP, a plane-wave PAW code, using MS2, a meta-GGA functional, with spin. DFT starts from a learned potential's guess (PET-MAD or PET-OMat) where that lies near the starting structure, and from the starting structure too where the guess goes far. A few collinear magnetic orders are tried wherever a moment survives, and the relaxation keeps the starting symmetry unless such an order lowers it. All this is at 0 K, for perfectly ordered crystals, without zero-point energy, spin–orbit coupling, a Hubbard U or long-range dispersion forces. VASP gives the energies, forces and stresses, and our own optimiser moves the atoms and the cell, with the stress corrected for the finite cutoff. In our tests, runs on one structure settled in states up to 0.17 eV per atom apart, and volumes were up to 8% too small."}, "structure": {"cell": {"a": 4.141}, "sites": [["Cs", "1a", 0, 0, 0], ["Cl", "1b", 0.5, 0.5, 0.5]], "relaxed_in": "MS2", "starting_structure": "a measured one from the Crystallography Open Database", "before_relaxation": {"space_group": "Pm-3m", "cell": {"a": 4.115}, "sites": [["Cs", "1a", 0, 0, 0], ["Cl", "1b", 0.5, 0.5, 0.5]]}}, "values": {"volume_Å3_per_atom": 35.5, "density_g_per_cm3": 3.94, "formation_energy_eV_per_atom": -2.095, "band_gap_eV": 5.86, "least_direct_gap_eV": 5.86, "magnetic_order": "none"}, "measured": ["Measured at an unlisted temperature: a = 4.123 Å (Wyckoff, Crystal Structures, volume 1, 1963; COD 9008789). The relaxed volume is 1.3% larger.", "The calculation began from the structure of COD 9009743 (the Crystallography Open Database).", "That cell is probably in kX units, and so 0.2% too short, which makes its volume 0.6% too small."], "notes_on_the_results": {"notes": ["Relaxed CsCl: space group Pm-3m, 2 atoms in the primitive cell, 35.50 Å³ per atom, 3.94 g/cm³", "Neighbours: Cs has 8 Cl at 3.59 Å [CsCl₈ cube]. Cl has 8 Cs at 3.59 Å.", "Formation energy: −2.095 eV per atom, from bcc Cs (space group Im-3m) and Cl₂ molecules.", "Magnetism: no moments survive from a start with parallel spins.", "Band gap (MS2): 5.86 eV, direct, at Γ."]}, "run_times": {"this_calculation": ["VASP, MS2 single point (2 atoms, 5×5×5 k-mesh, spin-polarised, light settings): 15 s on 4 vCPUs (AMD EPYC).", "The learned potential PET-OMat, finite-difference Hessian to precondition DFT's relaxation, 2 runs (2 atoms): 8 to 9 s each on 4 vCPUs (AMD EPYC).", "VASP, MS2 relaxation, 2 runs (2 atoms, 3 steps): 47 s (7×7×7 k-mesh) and 50 s (5×5×5 k-mesh) on 4 vCPUs (AMD EPYC).", "VASP, MS2 single point with band energies (2 atoms, 128 k-points, bands at 50 k-points): 62 s on 4 vCPUs (AMD EPYC).", "Together these used 13 vCPU-minutes."]}}